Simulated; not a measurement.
{"formula": "BaTaV2O8", "space_group": "P1", "property": "band gap", "method": {"name": "HSE06, without phonons or spin–orbit coupling, but for the values that name the coupling", "program": "dft", "known_error": "In our tests on seven magnetic oxides of Ti or V, HSE06's gap was 0.9 to 2.2 eV wider than the measured one."}, "notes": ["Whether the gap is direct is judged in the zone of the magnetic cell, which is twice as large as the crystal's primitive cell and folds its bands.", "HSE06 can hold up moments and open a false gap in a compound that is really a metal, as many with one d electron or a mixed valence are.", "That is with the moments along c, and is only an estimate, since a magnet's band edges may be other states in the two methods.", "The remaining notes are on the crystal's structure and ground state.", "r²SCAN+U can choose the wrong magnetic order, or give one to a crystal that really has none.", "A U can give moments to a compound with one d electron that really has none, as it does the metal SrVO₃, and VO₂, whose ions really pair.", "With a U, an order of the d orbitals can distort a crystal far more than it really does."], "caution": "The crystal's structure or ground state is in some doubt; see the notes after the results.", "values": {"band_gap_eV": 1.87, "gap_type": "indirect", "least_direct_gap_eV": 2.02, "band_gap_with_spin_orbit_eV": 1.87, "sizes_of_the_largest_moments_within_atomic_spheres_μB": {"V": 0.65}}, "structure": {"cell": {"a": 5.544, "b": 5.61, "c": 7.212, "alpha": 89.59, "beta": 89.69, "gamma": 60.72}, "sites": [["Ba", "1a", 0, 0, 0], ["Ta", "1a", 0.9936, 0.9808, 0.4941], ["V", "1a", 0.3281, 0.3193, 0.2486], ["V", "1a", 0.6627, 0.6399, 0.7483], ["O", "1a", 0.1577, 0.1375, 0.3424], ["O", "1a", 0.1598, 0.6586, 0.3387], ["O", "1a", 0.3214, 0.8174, 0.6763], ["O", "1a", 0.3298, 0.278, 0.0215], ["O", "1a", 0.6605, 0.6214, 0.9756], ["O", "1a", 0.6774, 0.123, 0.3401], ["O", "1a", 0.8305, 0.303, 0.6701], ["O", "1a", 0.8384, 0.8119, 0.6832]], "relaxed_in": "r²SCAN+U (U = 1 eV on V)", "starting_structure": "a calculated one from the Alexandria database"}, "ground_state": {"method": "r²SCAN+U", "program": "dft", "energy_above_hull_meV_per_atom": 70, "band_gap_eV": 0.66, "band_gap_with_spin_orbit_eV": 0.65, "magnetic_order": "antiferromagnetic", "kind_of_order_is_decided_in_this_method": false}, "notes_on_the_results": {"notes": ["Spin–orbit coupling doesn't change the gap in r²SCAN+U on this structure, and so is taken not to change HSE06's.", "The remaining notes are on the crystal's structure and ground state.", "The crystal's relaxation began in space group P-3m1 with 12 atoms in the primitive cell, and didn't keep that symmetry.", "Against the structure on which the magnetic orders were first compared, the lowest one's relaxation strains the crystal by up to 1.3% and shifts atoms by up to 0.20 Å."]}, "run_times": {"this_property": ["HSE06 single point with band energies (24 atoms, 18 k-points, bands at 7 k-points, spin-polarised): 2.0 min on 16 vCPUs (AMD EPYC)."]}}